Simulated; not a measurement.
{"property": "hyperfine couplings of a paramagnetic defect, as ESR and ENDOR would see them", "host": "polar orthorhombic HfO₂", "formula": "HfO2", "defect": "C on a site of O next to Sc on a site of Hf", "symbol": "C_O–Sc_Hf", "charge": 0, "spin_S": "1/2", "lies_on": "site 1 of O's 2 kinds (3 Hf at a mean 2.10 Å in the crystal)", "method": "Every coupling is calculated by DFT, and not measured, in the plane-wave PAW program VASP 6.6.1 (a patched build), with the tensors as in Szász, Hornos, Marsman and Gali (Phys. Rev. B 88, 075202). Each is under its method's name: the screened hybrid HSE06; DD-PBE0, an unscreened hybrid with a share of 1/ε∞ = 0.212 of exact exchange (with ε∞ from r²SCAN in our DFT code); the meta-GGA r²SCAN; or the GGA PBEsol. With less exact exchange a trapped carrier tends to spread further. The cell has 144 sites, on r²SCAN's lattice from our DFT code, with the Γ point alone, a cutoff of 400 eV and the PAW files C, Hf_sv, O and Sc_sv. The starting structure and the spin came from an earlier search over sites, shapes and spins, in r²SCAN and HSE06 in our DFT code. HSE06 relaxed it at that spin, aiming at forces under 0.05 eV/Å. Each method was then made self-consistent at that one structure and spin, from HSE06's orbitals. The contact term includes VASP's perturbative term for the core's polarisation at C, O and Sc, which VASP finds with a GGA's potential in every method. It leaves out the frozen core's polarisation at Hf. No quadrupole coupling is given for Hf, as the field gradient there depends too much on the PAW file or on spin–orbit coupling. The calculation is scalar-relativistic, with no spin–orbit coupling, and so has no g shift and no orbital term. It has no vibrations either. Nuclear spins, moments and abundances are from EasySpin's table, after Stone (IAEA INDC(NDS)-0658 and 0650).", "lab_check": "For nuclei other than transition-metal guests' own, the method passed its check against 73 measured couplings of 45 centres: HSE06's median error in a coupling's size was 7%, with 65 within 30%. DD-PBE0's was 7%, r²SCAN's 10% and PBEsol's 19%. HSE06's median error in 16 measured quadrupole couplings' sizes was 8%, and 58 of 71 centres had the point group of their source's model. Signs weren't checked, and many of the measured values were read from abstracts or from others' tables. Another 8 measured centres have no finished calculation.", "known_error": "In tests in HSE06 on a few centres, the largest coupling of the atom with the most spin changed by up to 7% in a cell twice as large (5 centres, in SiC, AlN, Si₃N₄ and HfO₂), by up to 3% with a higher cutoff and finer grids (9 centres), and by under 1% when relaxed further (10). In the first two of those tests, weaker couplings changed by up to 11% and 6%. All of those were at the Γ point. For five more centres in smaller cells of InGaZnO₄, In₂O₃ and ZnO, three of them at a mean-value point, the higher cutoff and finer grids changed none by over 4%. In narrower gaps the spin reaches further, and the errors are larger: for Se⁺ in Si, in PBEsol, 512 sites on a mesh changed the nearest Si's coupling by about 20%, and a weaker one by over a factor of two. Each PAW file was tested on a few small radicals or free ions, against all-electron X2C in PySCF in the same functional, with the coupling's operator by our own code. Each isotope below has VASP's error in a for the worst test with s-like spin, and for the worst with pure p or d spin, whose a comes from polarisation alone, where there was such a test. Those errors are percentages of the all-electron HSE06 value, and a positive one lies on the side away from zero. With p or d spin, much of r²SCAN's and PBEsol's difference from HSE06 in a is this error in the core's treatment, so b and the atoms' spins compare the functionals more fairly. The field gradients weren't tested in that way. Quadrupole couplings of B, Zn, Ga, Ge and In may be somewhat off. Searching 61 defects again, with three times the random moves, found a lower state at 7 of their 183 stable charges (4%).", "definitions": "Couplings are for H = S·A·I, with the state's whole spin S, and include the sign of the isotope's magnetic moment. The isotropic part a is the contact term. The axial part b is half of the dipolar principal value of largest size, so an axial tensor has a + 2b along its axis and a − b across it. At g = 2, 28.0 MHz splits a line by 1 mT. Vzz is the electric field gradient's principal value of largest size, and η is |Vxx − Vyy|/|Vzz|. In the methods other than HSE06, b and Vzz are from the principal values whose axes lie nearest to HSE06's. An atom's spin is the net spin, in electrons, of all the space that is nearer to it than to any other atom, so a vacancy's is shared among its neighbours. The parts by angular momentum are those within its PAW sphere, which misses much of a diffuse orbital and can take in some of a neighbour's. Places are in Å from the defect's middle. They and the axes are in the Cartesian frame of the primitive cell below. A small v is a vacancy.", "notes": ["In the search this charge was never the lowest, at any Fermi level in the gap, so it would be seen only out of equilibrium, as after light or irradiation.", "In the search for starts this host's cell held electrons even around isovalent Zr, so a weakly held electron may be partly the host's own."], "structure_in_HSE06": {"in_words": "One Sc lies 0.30 Å from a 7-fold site of Hf, with 6 O at 2.05 to 2.31 Å and 1 C at 2.21 Å. One C lies 0.58 Å from a 3-fold site of O, with 1 O at 1.42 Å, 1 Sc at 2.21 Å and 3 Hf at 2.21 to 2.75 Å. Those two atoms are 2.21 Å apart. Of the host's other atoms, these have drawn apart: Hf–O from 2.14 to 2.99 Å.", "atoms_as_element_x_y_z_spin": ["Sc -0.64 -0.79 0.43 0.02", "C 0.64 0.79 -0.43 0.62", "O -0.75 1.08 -0.42 0.11", "O -2.07 -1.54 1.70 0.00", "O 0.62 -1.94 1.68 0.00", "O 0.48 -1.99 -0.93 0.00", "O -2.22 -1.53 -0.91 0.00", "Hf 2.04 2.29 0.39 0.04", "O -0.09 0.45 2.31 0.03", "Hf 1.59 -0.52 -2.15 0.06", "O 0.39 3.35 -0.93 0.01", "O -0.06 0.52 -2.98 0.03", "Hf -0.87 2.24 -2.22 0.01"]}, "spin_on_all_atoms_by_element": {"HSE06": {"C": 0.62, "Hf": 0.13, "O": 0.23, "Sc": 0.02}, "DD-PBE0": {"C": 0.61, "Hf": 0.13, "O": 0.24, "Sc": 0.02}, "r²SCAN": {"C": 0.61, "Hf": 0.13, "O": 0.24, "Sc": 0.01}, "PBEsol": {"C": 0.56, "Hf": 0.15, "O": 0.28, "Sc": 0.01}}, "isotopes": {"¹³C": {"I": "1/2", "γ/2π_MHz/T": 10.708, "natural_abundance_percent": 1.07, "tests_on_radicals": {"with s-like spin": {"all_electron_a_in_HSE06_MHz": 288, "VASP's_error_percent": {"HSE06": 1, "r²SCAN": 9, "PBEsol": 5}}, "with pure p spin": {"all_electron_a_in_HSE06_MHz": 83.2, "VASP's_error_percent": {"HSE06": 5, "r²SCAN": 40, "PBEsol": 19}}, "VASP's_error_in_b_in_HSE06_percent": 3}}, "⁴⁵Sc": {"I": "7/2", "γ/2π_MHz/T": 10.359, "Q_barn": -0.22, "natural_abundance_percent": 100.0, "tests_on_radicals": {"with pure d spin": {"all_electron_a_in_HSE06_MHz": -230, "VASP's_error_percent": {"HSE06": 3, "r²SCAN": -24, "PBEsol": 4}}, "with s-like spin": {"all_electron_a_in_HSE06_MHz": 1569, "VASP's_error_percent": {"HSE06": -4, "r²SCAN": 1, "PBEsol": -4}}, "VASP's_error_in_b_in_HSE06_percent": 13}}, "¹⁷⁷Hf": {"I": "7/2", "γ/2π_MHz/T": 1.728, "Q_barn": 3.37, "natural_abundance_percent": 18.6, "tests_on_radicals": {"with pure d spin": "none", "with s-like spin": {"all_electron_a_in_HSE06_MHz": 511, "VASP's_error_percent": {"HSE06": 10, "r²SCAN": 10, "PBEsol": 12}}, "VASP's_error_in_b_in_HSE06_percent": -7}}, "¹⁷O": {"I": "5/2", "γ/2π_MHz/T": -5.774, "Q_barn": -0.0256, "natural_abundance_percent": 0.038, "tests_on_radicals": {"with s-like spin": {"all_electron_a_in_HSE06_MHz": -275, "VASP's_error_percent": {"HSE06": 3, "r²SCAN": 15, "PBEsol": 6}}, "with pure p spin": {"all_electron_a_in_HSE06_MHz": -58.8, "VASP's_error_percent": {"HSE06": 5, "r²SCAN": 69, "PBEsol": 19}}, "VASP's_error_in_b_in_HSE06_percent": 2}}}, "about_the_shells": "No symmetry was imposed on the runs. The approximate point group has those of the crystal's operations that keep the nearby atoms within 0.07 Å (0.2 Å in a flexible network, if its bonds match), and the main spins and their couplings within 15%, in HSE06 or on a mesh if one was run. Spins and tensors are averaged over it, since the supercell and its k-point often have less symmetry than the defect. Where they split like nuclei by more than that, the group found is too low. A shell is the nuclei of one element that lie about as far from the defect's middle and whose principal values match within about 5% of the largest, by symmetry or by chance. Its values are their mean, and its place, neighbours and axis are those of one of them. Only the defect's own atoms, those with the most spin and the most strongly coupled are given, and none that lies nearly as close to the defect's image in the next cell. The values are for one frozen structure, whose spin can be gathered on fewer atoms than ESR finds. A real centre that hops or tunnels between like distortions shows their average, and one on another of the host's sites may differ.", "approximate_point_group": "C1", "shells": [{"nucleus": "¹³C", "count": 1, "role": "the defect's own and the one with the most spin in HSE06", "place_Å": "0.64 0.79 -0.43", "neighbours": "1 O at 1.42 Å, 1 Sc at 2.21 Å and 3 Hf at 2.21 to 2.75 Å", "spin_on_each_atom": {"HSE06": 0.621, "DD-PBE0": 0.615, "r²SCAN": 0.615, "PBEsol": 0.564}, "spin_in_its_sphere_in_HSE06": {"s": 0.016, "p": 0.301}, "isotropic_a_MHz": {"HSE06": 37.7, "DD-PBE0": 36.1, "r²SCAN": 94.2, "PBEsol": 31.3}, "core's_part_of_a_in_HSE06_MHz": -63.5, "axial_b_MHz": {"HSE06": 56.7, "DD-PBE0": 56.3, "r²SCAN": 58.8, "PBEsol": 50.9}, "principal_values_in_HSE06_MHz": [151, -21.3, -16.7], "axis_of_b_in_HSE06": "0.02 0.02 1.00"}, {"nucleus": "⁴⁵Sc", "count": 1, "role": "the defect's own", "place_Å": "-0.64 -0.79 0.43", "from_the_nearest_atom_with_the_most_spin_Å": 2.21, "neighbours": "6 O at 2.05 to 2.31 Å and 1 C at 2.21 Å", "spin_on_each_atom": {"HSE06": 0.02, "DD-PBE0": 0.019, "r²SCAN": 0.013, "PBEsol": 0.006}, "spin_in_its_sphere_in_HSE06": {"p": 0.003, "d": 0.015}, "isotropic_a_MHz": {"HSE06": 0.65, "DD-PBE0": 0.43, "r²SCAN": -0.54, "PBEsol": -2.75}, "core's_part_of_a_in_HSE06_MHz": -2.42, "axial_b_MHz": {"HSE06": 4.58, "DD-PBE0": 4.44, "r²SCAN": 3.83, "PBEsol": 2.28}, "principal_values_in_HSE06_MHz": [9.8, -4.97, -2.88], "axis_of_b_in_HSE06": "0.93 0.35 -0.11", "quadrupole_coupling_eQVzz/h_MHz": {"HSE06": 24.2, "DD-PBE0": 24.4, "r²SCAN": 25.1, "PBEsol": 24.8}, "η_in_HSE06": 0.77}, {"nucleus": "¹⁷⁷Hf", "count": 1, "place_Å": "1.59 -0.52 -2.15", "from_the_nearest_atom_with_the_most_spin_Å": 2.35, "neighbours": "6 O at 2.08 to 2.31 Å and 1 C at 2.35 Å", "spin_on_each_atom": {"HSE06": 0.059, "DD-PBE0": 0.059, "r²SCAN": 0.06, "PBEsol": 0.066}, "spin_in_its_sphere_in_HSE06": {"s": 0.003, "p": 0.004, "d": 0.044}, "isotropic_a_MHz": {"HSE06": 98.4, "DD-PBE0": 98.9, "r²SCAN": 99.5, "PBEsol": 107}, "axial_b_MHz": {"HSE06": 7.47, "DD-PBE0": 7.58, "r²SCAN": 7.4, "PBEsol": 8.39}, "principal_values_in_HSE06_MHz": [113, 91.6, 90.2], "axis_of_b_in_HSE06": "-0.31 0.60 0.74"}, {"nucleus": "¹⁷O", "count": 1, "place_Å": "-0.75 1.08 -0.42", "from_the_nearest_atom_with_the_most_spin_Å": 1.42, "neighbours": "1 C at 1.42 Å, 1 Sc at 2.06 Å and 1 Hf at 2.14 Å", "spin_on_each_atom": {"HSE06": 0.114, "DD-PBE0": 0.116, "r²SCAN": 0.118, "PBEsol": 0.137}, "spin_in_its_sphere_in_HSE06": {"s": 0.002, "p": 0.083}, "isotropic_a_MHz": {"HSE06": -12.9, "DD-PBE0": -11.9, "r²SCAN": -24.0, "PBEsol": -6.58}, "core's_part_of_a_in_HSE06_MHz": 15.1, "axial_b_MHz": {"HSE06": -19.4, "DD-PBE0": -19.6, "r²SCAN": -18.9, "PBEsol": -21.9}, "principal_values_in_HSE06_MHz": [-51.8, 7.15, 5.84], "axis_of_b_in_HSE06": "0.10 0.20 0.98", "quadrupole_coupling_eQVzz/h_MHz": {"HSE06": -7.57, "DD-PBE0": -7.52, "r²SCAN": -7.54, "PBEsol": -6.84}, "η_in_HSE06": 0.66}, {"nucleus": "¹⁷⁷Hf", "count": 1, "place_Å": "2.04 2.29 0.39", "from_the_nearest_atom_with_the_most_spin_Å": 2.21, "neighbours": "6 O at 2.09 to 2.36 Å and 1 C at 2.21 Å", "spin_on_each_atom": {"HSE06": 0.044, "DD-PBE0": 0.045, "r²SCAN": 0.045, "PBEsol": 0.058}, "spin_in_its_sphere_in_HSE06": {"s": 0.001, "p": 0.003, "d": 0.031}, "isotropic_a_MHz": {"HSE06": 34.5, "DD-PBE0": 36.6, "r²SCAN": 40.5, "PBEsol": 66.3}, "axial_b_MHz": {"HSE06": 7.22, "DD-PBE0": 7.38, "r²SCAN": 7.78, "PBEsol": 9.42}, "principal_values_in_HSE06_MHz": [49.0, 27.7, 26.9], "axis_of_b_in_HSE06": "0.67 0.69 -0.27"}, {"nucleus": "¹⁷O", "count": 1, "place_Å": "-0.06 0.52 -2.98", "from_the_nearest_atom_with_the_most_spin_Å": 2.65, "neighbours": "3 Hf at 2.04 to 2.12 Å", "spin_on_each_atom": {"HSE06": 0.029, "DD-PBE0": 0.029, "r²SCAN": 0.029, "PBEsol": 0.029}, "spin_in_its_sphere_in_HSE06": {"s": 0.001, "p": 0.017}, "isotropic_a_MHz": {"HSE06": -10.6, "DD-PBE0": -10.3, "r²SCAN": -12.4, "PBEsol": -7.29}, "core's_part_of_a_in_HSE06_MHz": 2.85, "axial_b_MHz": {"HSE06": -4.1, "DD-PBE0": -4.12, "r²SCAN": -4.29, "PBEsol": -3.95}, "principal_values_in_HSE06_MHz": [-18.8, -6.56, -6.35], "axis_of_b_in_HSE06": "0.47 0.33 0.82", "quadrupole_coupling_eQVzz/h_MHz": {"HSE06": 1.79, "DD-PBE0": 1.74, "r²SCAN": 1.63, "PBEsol": 1.49}, "η_in_HSE06": 0.37}, {"nucleus": "¹⁷O", "count": 1, "place_Å": "-0.09 0.45 2.31", "from_the_nearest_atom_with_the_most_spin_Å": 2.86, "neighbours": "2 Hf at 2.00 to 2.05 Å and 1 Sc at 2.31 Å", "spin_on_each_atom": {"HSE06": 0.028, "DD-PBE0": 0.028, "r²SCAN": 0.029, "PBEsol": 0.03}, "spin_in_its_sphere_in_HSE06": {"s": 0.001, "p": 0.018}, "isotropic_a_MHz": {"HSE06": -8.53, "DD-PBE0": -8.28, "r²SCAN": -10.1, "PBEsol": -6.33}, "core's_part_of_a_in_HSE06_MHz": 2.91, "axial_b_MHz": {"HSE06": -3.82, "DD-PBE0": -3.86, "r²SCAN": -4.14, "PBEsol": -3.92}, "principal_values_in_HSE06_MHz": [-16.2, -4.78, -4.64], "axis_of_b_in_HSE06": "-0.61 -0.16 0.78", "quadrupole_coupling_eQVzz/h_MHz": {"HSE06": 1.08, "DD-PBE0": 1.05, "r²SCAN": 0.96, "PBEsol": 0.85}, "η_in_HSE06": 0.5}, {"nucleus": "¹⁷⁷Hf", "count": 1, "place_Å": "-0.63 -0.50 -4.71", "from_the_nearest_atom_with_the_most_spin_Å": 4.64, "neighbours": "7 O at 2.03 to 2.25 Å", "spin_on_each_atom": {"HSE06": 0.003, "DD-PBE0": 0.004, "r²SCAN": 0.004, "PBEsol": 0.004}, "spin_in_its_sphere_in_HSE06": {"d": 0.003}, "isotropic_a_MHz": {"HSE06": 10.6, "DD-PBE0": 10.8, "r²SCAN": 11.2, "PBEsol": 11.4}, "axial_b_MHz": {"HSE06": 0.56, "DD-PBE0": 0.57, "r²SCAN": 0.56, "PBEsol": 0.61}, "principal_values_in_HSE06_MHz": [11.7, 10.1, 9.88], "axis_of_b_in_HSE06": "0.23 0.45 0.86"}], "agreement_between_methods": {"about": "Each is against HSE06. The overlap is 1 − Σ|s − s′|/Σ(|s| + |s′|) over all atoms, and is 1 where their spins are the same. The counts and the mean are over the shells above that have a principal value of 5 MHz or more in HSE06, and the mean is of the changes' sizes, in the principal value whose axis lies nearest to that of HSE06's largest. DD-PBE0 has nearly HSE06's share of exact exchange in this host, so their agreement is little test.", "DD-PBE0": {"overlap_of_the_atoms'_spins": 0.99, "shells_with_the_same_sign_of_a": "8 of 8", "same_strongest_shell": true, "mean_change_in_the_largest_principal_value_percent": 2}, "r²SCAN": {"overlap_of_the_atoms'_spins": 0.98, "shells_with_the_same_sign_of_a": "7 of 8", "same_strongest_shell": true, "mean_change_in_the_largest_principal_value_percent": 17}, "PBEsol": {"overlap_of_the_atoms'_spins": 0.93, "shells_with_the_same_sign_of_a": "7 of 8", "same_strongest_shell": true, "mean_change_in_the_largest_principal_value_percent": 27}}, "host_crystal": {"space_group": "Pca2_1", "primitive_cell_Å": ["0.0000 5.0301 0.0000", "0.0000 0.0000 5.0588", "5.2461 0.0000 0.0000"], "supercell_matrix": [[-2, 1, -1], [1, -2, -1], [-1, -2, 1]], "nearest_image_Å": 12.4}, "run_times": ["a rough start in PBEsol or PBEsol+U, an HSE06 relaxation, and the couplings in HSE06 and then in the three other methods, in VASP (144 atoms): 6,544 s on 16 vCPUs (AMD EPYC)."]}